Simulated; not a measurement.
{"series": "Responses to fields and strains: Hf0.75Zr0.25O2 with 2 X on cation sites and 1 anion vacancy, in a cell of 32 formula units, stress-free", "what_changes": "the element X", "about": "These values are gathered from the members' own records, and the series may have further members that aren't given here. A pair of members is compared in the methods that have both. The methods disagree on it if two put it in opposite orders, each by more than any stated margin, and it's otherwise too close to tell if one is within that margin. Signs are counted likewise. A percentage is null where the mean size is within the margin. Agreement between methods doesn't show that they're right.", "quantities": [{"quantity": "the polar phase's mean static permittivity", "methods_and_checks": ["DFT, for one domain at 0 K, from structures that the learned potential PET-MAD proposed. Each functional has its own relaxations. Against measurements, the static permittivity of stress-free cells in r²SCAN+rVV10 had errors of −31 to +145% (8 values) in HfO2 and its alloys and −11 to +27% (6 values) in ZrO2 and its alloys."], "members": [{"member": "Al", "r²SCAN+rVV10": 23.8, "r²SCAN": 24.1, "PBEsol": 25.2, "LDA": 24.1, "HSE06": 23.2}, {"member": "La", "r²SCAN+rVV10": 22.8, "r²SCAN": 23.5, "PBEsol": 24.1, "LDA": 22.7, "HSE06": 22.7}, {"member": "Gd", "r²SCAN+rVV10": 22.0, "r²SCAN": 22.7, "PBEsol": 23.4, "LDA": 22.1, "HSE06": 22.0}, {"member": "Ga", "r²SCAN+rVV10": 23.1, "r²SCAN": 23.8, "PBEsol": 24.4, "LDA": 23.2, "HSE06": 23.0}, {"member": "Sc", "r²SCAN+rVV10": 21.7, "r²SCAN": 22.3, "PBEsol": 23.0, "LDA": 21.7, "HSE06": 21.5}], "agreement": {"margin": 0.2, "all methods": {"on_each_member's_sign": {"agree": 5, "disagree": 0}, "on_each_pair's_order": {"agree": 9, "disagree": 0, "too_close_to_tell": 1}}, "r²SCAN against r²SCAN+rVV10": {"on_each_member's_sign": {"agree": 5, "disagree": 0}, "on_each_pair's_order": {"agree": 10, "disagree": 0}, "mean_difference": 0.6, "mean_absolute_difference_as_percent_of_the_mean_size": 2.6, "mean_absolute_difference_in_changes_between_members_as_percent_of_their_mean_size": 17.0}, "PBEsol against r²SCAN+rVV10": {"on_each_member's_sign": {"agree": 5, "disagree": 0}, "on_each_pair's_order": {"agree": 10, "disagree": 0}, "mean_difference": 1.34, "mean_absolute_difference_as_percent_of_the_mean_size": 5.9, "mean_absolute_difference_in_changes_between_members_as_percent_of_their_mean_size": 5.7}, "LDA against r²SCAN+rVV10": {"on_each_member's_sign": {"agree": 5, "disagree": 0}, "on_each_pair's_order": {"agree": 10, "disagree": 0}, "mean_difference": 0.08, "mean_absolute_difference_as_percent_of_the_mean_size": 0.5, "mean_absolute_difference_in_changes_between_members_as_percent_of_their_mean_size": 17.0}, "HSE06 against r²SCAN+rVV10": {"on_each_member's_sign": {"agree": 5, "disagree": 0}, "on_each_pair's_order": {"agree": 9, "disagree": 0, "too_close_to_tell": 1}, "mean_difference": -0.2, "mean_absolute_difference_as_percent_of_the_mean_size": 0.9, "mean_absolute_difference_in_changes_between_members_as_percent_of_their_mean_size": 24.5}}}, {"quantity": "the polar phase's e33, in C/m²", "methods_and_checks": ["DFT, for one domain at 0 K, from structures that the learned potential PET-MAD proposed. Each functional has its own relaxations. Signs are for an axis along the polarisation, as counted from the fluorite structure. This quantity wasn't checked against measurements in HfO2 or ZrO2."], "members": [{"member": "Al", "r²SCAN+rVV10": -1.43, "r²SCAN": -1.2, "PBEsol": -1.45, "LDA": -1.44, "HSE06": -1.18}, {"member": "La", "r²SCAN+rVV10": -1.48, "r²SCAN": -1.35, "PBEsol": -1.41, "LDA": -1.59, "HSE06": -1.34}, {"member": "Gd", "r²SCAN+rVV10": -1.46, "r²SCAN": -1.29, "PBEsol": -1.35, "LDA": -1.52, "HSE06": -1.25}, {"member": "Ga", "r²SCAN+rVV10": -1.31, "r²SCAN": -1.23, "PBEsol": -1.24, "LDA": -1.3, "HSE06": -1.21}, {"member": "Sc", "r²SCAN+rVV10": -1.28, "r²SCAN": -1.15, "PBEsol": -1.22, "LDA": -1.37, "HSE06": -1.15}], "agreement": {"margin": 0.015, "all methods": {"on_each_member's_sign": {"agree": 5, "disagree": 0}, "on_each_pair's_order": {"agree": 6, "disagree": 4}}, "r²SCAN against r²SCAN+rVV10": {"on_each_member's_sign": {"agree": 5, "disagree": 0}, "on_each_pair's_order": {"agree": 9, "disagree": 1}, "mean_difference": 0.148, "mean_absolute_difference_as_percent_of_the_mean_size": 10.6, "mean_absolute_difference_in_changes_between_members_as_percent_of_their_mean_size": 61.8}, "PBEsol against r²SCAN+rVV10": {"on_each_member's_sign": {"agree": 5, "disagree": 0}, "on_each_pair's_order": {"agree": 8, "disagree": 2}, "mean_difference": 0.058, "mean_absolute_difference_as_percent_of_the_mean_size": 4.7, "mean_absolute_difference_in_changes_between_members_as_percent_of_their_mean_size": 49.1}, "LDA against r²SCAN+rVV10": {"on_each_member's_sign": {"agree": 5, "disagree": 0}, "on_each_pair's_order": {"agree": 9, "disagree": 1}, "mean_difference": -0.052, "mean_absolute_difference_as_percent_of_the_mean_size": 4.0, "mean_absolute_difference_in_changes_between_members_as_percent_of_their_mean_size": 58.2}, "HSE06 against r²SCAN+rVV10": {"on_each_member's_sign": {"agree": 5, "disagree": 0}, "on_each_pair's_order": {"agree": 9, "disagree": 1}, "mean_difference": 0.166, "mean_absolute_difference_as_percent_of_the_mean_size": 11.9, "mean_absolute_difference_in_changes_between_members_as_percent_of_their_mean_size": 69.1}}}, {"quantity": "the polar phase's d33 with its plane clamped, in pm/V", "methods_and_checks": ["DFT, for one domain at 0 K, from structures that the learned potential PET-MAD proposed. Each functional has its own relaxations. Signs are for an axis along the polarisation, as counted from the fluorite structure. This quantity wasn't checked against measurements in HfO2 or ZrO2."], "members": [{"member": "Al", "r²SCAN+rVV10": -3.88, "r²SCAN": -3.09, "PBEsol": -4.31, "LDA": -3.79, "HSE06": -2.99}, {"member": "La", "r²SCAN+rVV10": -4.09, "r²SCAN": -3.7, "PBEsol": -4.05, "LDA": -4.39, "HSE06": -3.58}, {"member": "Gd", "r²SCAN+rVV10": -3.89, "r²SCAN": -3.42, "PBEsol": -3.72, "LDA": -4.06, "HSE06": -3.22}, {"member": "Ga", "r²SCAN+rVV10": -3.34, "r²SCAN": -3.15, "PBEsol": -3.3, "LDA": -3.29, "HSE06": -3.07}, {"member": "Sc", "r²SCAN+rVV10": -3.21, "r²SCAN": -2.87, "PBEsol": -3.2, "LDA": -3.45, "HSE06": -2.82}], "agreement": {"margin": 0.05, "all methods": {"on_each_member's_sign": {"agree": 5, "disagree": 0}, "on_each_pair's_order": {"agree": 6, "disagree": 4}}, "r²SCAN against r²SCAN+rVV10": {"on_each_member's_sign": {"agree": 5, "disagree": 0}, "on_each_pair's_order": {"agree": 8, "disagree": 1, "too_close_to_tell": 1}, "mean_difference": 0.436, "mean_absolute_difference_as_percent_of_the_mean_size": 11.8, "mean_absolute_difference_in_changes_between_members_as_percent_of_their_mean_size": 57.6}, "PBEsol against r²SCAN+rVV10": {"on_each_member's_sign": {"agree": 5, "disagree": 0}, "on_each_pair's_order": {"agree": 8, "disagree": 1, "too_close_to_tell": 1}, "mean_difference": -0.034, "mean_absolute_difference_as_percent_of_the_mean_size": 3.7, "mean_absolute_difference_in_changes_between_members_as_percent_of_their_mean_size": 53.2}, "LDA against r²SCAN+rVV10": {"on_each_member's_sign": {"agree": 5, "disagree": 0}, "on_each_pair's_order": {"agree": 8, "disagree": 1, "too_close_to_tell": 1}, "mean_difference": -0.114, "mean_absolute_difference_as_percent_of_the_mean_size": 4.6, "mean_absolute_difference_in_changes_between_members_as_percent_of_their_mean_size": 46.3}, "HSE06 against r²SCAN+rVV10": {"on_each_member's_sign": {"agree": 5, "disagree": 0}, "on_each_pair's_order": {"agree": 8, "disagree": 1, "too_close_to_tell": 1}, "mean_difference": 0.546, "mean_absolute_difference_as_percent_of_the_mean_size": 14.8, "mean_absolute_difference_in_changes_between_members_as_percent_of_their_mean_size": 65.8}}}, {"quantity": "the tetragonal phase's mean static permittivity", "methods_and_checks": ["DFT, for one domain at 0 K, from structures that the learned potential PET-MAD proposed. Each functional has its own relaxations. Against measurements, the static permittivity of stress-free cells in r²SCAN+rVV10 had errors of −31 to +145% (8 values) in HfO2 and its alloys and −11 to +27% (6 values) in ZrO2 and its alloys."], "members": [{"member": "Al", "note": "In every method the tetragonal cell has distorted with the cell's own period, and only 61 to 69% of the Hf and Zr that could have eight bonds keep them. That can halve its permittivity. In r²SCAN+rVV10 the tetragonal cell would deform if it were wholly free, so its permittivity is only that of a held cell. The other methods weren't tested for that.", "PBEsol": 52.5, "LDA": 38.8, "HSE06": 44.8}, {"member": "La", "note": "In every method the tetragonal cell has distorted with the cell's own period, and only 27 to 50% of the Hf and Zr that could have eight bonds keep them. That can halve its permittivity. In r²SCAN+rVV10 the tetragonal cell would deform if it were wholly free, so its permittivity is only that of a held cell. The other methods weren't tested for that. The tetragonal phase's ions don't respond linearly to fields of ±1 MV/cm in r²SCAN+rVV10, so its linear values may hold only for much smaller ones. The tetragonal phase's atoms moved further after its cell was relaxed, which leaves a stress of 0.6 GPa in r²SCAN+rVV10.", "PBEsol": 38.8, "LDA": 33.5, "HSE06": 30.7}, {"member": "Gd", "r²SCAN+rVV10": 52.8, "r²SCAN": 61.9, "PBEsol": 54.6, "LDA": 40.4, "HSE06": 62.1}, {"member": "Ga", "note": "In every method the tetragonal cell has distorted with the cell's own period, and only 34 to 69% of the Hf and Zr that could have eight bonds keep them. That can halve its permittivity. In r²SCAN+rVV10 the tetragonal cell would deform if it were wholly free, so its permittivity is only that of a held cell. The other methods weren't tested for that. The tetragonal phase's atoms moved further after its cell was relaxed, which leaves a stress of 1.2 GPa in r²SCAN and 1.3 GPa in PBEsol.", "PBEsol": 31.2, "LDA": 31.1, "HSE06": 28.2}, {"member": "Sc", "r²SCAN+rVV10": 60.7, "r²SCAN": 79.5, "PBEsol": 66.3, "LDA": 44.5, "HSE06": 104.0}]}, {"quantity": "the monoclinic phase's mean static permittivity", "methods_and_checks": ["DFT, for one domain at 0 K, from structures that the learned potential PET-MAD proposed. Each functional has its own relaxations. Against measurements, the static permittivity of stress-free cells in r²SCAN+rVV10 had errors of −31 to +145% (8 values) in HfO2 and its alloys and −11 to +27% (6 values) in ZrO2 and its alloys."], "members": [{"member": "Al", "r²SCAN+rVV10": 17.4, "r²SCAN": 17.8, "PBEsol": 18.3, "LDA": 17.6, "HSE06": 17.2}, {"member": "La", "r²SCAN+rVV10": 18.6, "r²SCAN": 19.1, "PBEsol": 19.6, "LDA": 18.6, "HSE06": 18.4}, {"member": "Gd", "r²SCAN+rVV10": 17.7, "r²SCAN": 18.1, "PBEsol": 18.6, "LDA": 17.7, "HSE06": 17.4}, {"member": "Ga", "r²SCAN+rVV10": 17.8, "r²SCAN": 18.0, "PBEsol": 18.7, "LDA": 17.9, "HSE06": 17.4}, {"member": "Sc", "r²SCAN+rVV10": 17.6, "r²SCAN": 17.9, "PBEsol": 18.5, "LDA": 17.6, "HSE06": 17.3}], "agreement": {"margin": 0.2, "all methods": {"on_each_member's_sign": {"agree": 5, "disagree": 0}, "on_each_pair's_order": {"agree": 4, "disagree": 0, "too_close_to_tell": 6}}, "r²SCAN against r²SCAN+rVV10": {"on_each_member's_sign": {"agree": 5, "disagree": 0}, "on_each_pair's_order": {"agree": 5, "disagree": 0, "too_close_to_tell": 5}, "mean_difference": 0.36, "mean_absolute_difference_as_percent_of_the_mean_size": 2.0, "mean_absolute_difference_in_changes_between_members_as_percent_of_their_mean_size": 26.9}, "PBEsol against r²SCAN+rVV10": {"on_each_member's_sign": {"agree": 5, "disagree": 0}, "on_each_pair's_order": {"agree": 6, "disagree": 0, "too_close_to_tell": 4}, "mean_difference": 0.92, "mean_absolute_difference_as_percent_of_the_mean_size": 5.2, "mean_absolute_difference_in_changes_between_members_as_percent_of_their_mean_size": 7.7}, "LDA against r²SCAN+rVV10": {"on_each_member's_sign": {"agree": 5, "disagree": 0}, "on_each_pair's_order": {"agree": 5, "disagree": 0, "too_close_to_tell": 5}, "mean_difference": 0.06, "mean_absolute_difference_as_percent_of_the_mean_size": 0.3, "mean_absolute_difference_in_changes_between_members_as_percent_of_their_mean_size": 19.2}, "HSE06 against r²SCAN+rVV10": {"on_each_member's_sign": {"agree": 5, "disagree": 0}, "on_each_pair's_order": {"agree": 4, "disagree": 0, "too_close_to_tell": 6}, "mean_difference": -0.28, "mean_absolute_difference_as_percent_of_the_mean_size": 1.6, "mean_absolute_difference_in_changes_between_members_as_percent_of_their_mean_size": 19.2}}}]}